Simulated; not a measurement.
{"formula": "Sr2Zn6Si3", "space_group": "P-62m", "property": "orbital make-up of the electronic states", "method": {"name": "r²SCAN, with Löwdin's projections of the states", "program": "our DFT code", "known_error": "In our tests on 61 crystals, our DFT code and VASP agreed within 0.05 eV on a centre and 1 point on a share nine times in ten, but another choice of orbitals often changes a share by 10 to 60% of itself, and typically moves a centre by 0.1 eV, or by 0.3 for an early metal's d and 0.7 for a metal's p."}, "notes": ["Our DFT code projects the states on free atoms' orbitals, made orthogonal by Löwdin's method, and our own script averages over energy, so counts and shares are approximate.", "A shell's centre is the mean energy of the middle 80% of its filled states, over all its element's atoms, and its marks are the means around their 10% and 90% points. Its count includes its share of the bonds, so a formally empty shell has one too.", "In our tests against measurement (in arXiv:1505.05245 and arXiv:2007.11150), r²SCAN put the d states of Zn and Cd 1.6 to 3.2 eV too high.", "Energies are from the Fermi level, and states are counted down to −17 eV. A shell may have gaps between its marks, so its centre is a mean and needn't be a level. Weight in a distant band can pull a mark far out, and the centre too.", "Densities of states are of both spins, and are converged to about 5%, except beside narrow peaks and in dips. Those at the Fermi level are averaged over about 0.1 eV, so beside a steep edge they take in its tail.", "The rest of the states lies in shells that aren't named, such as most elements' outer s, or in no orbital, as between the atoms. Most metals' empty p shells aren't projected on, so their neighbours' counts and shares take in part of that weight.", "The empty d shell of Sr is projected on for the shares, and not for the counts.", "The d shell of Sr is wide enough to take in part of the neighbours' states, so its weight at the Fermi level can be too high."], "structure": {"cell": {"a": 7.616, "c": 4.199}, "sites": [["Sr", "2c", "1/3", "2/3", 0], ["Zn", "3f", 0.1884, 0, 0], ["Zn", "3g", 0.6956, 0, 0.5], ["Si", "3g", 0.3562, 0, 0.5]], "relaxed_in": "r²SCAN", "starting_structure": "a calculated one, made by putting other elements into a structure from the Materials Project or the Crystallography Open Database and relaxing it with the learned potential PET-OMat"}, "values": {"filled_shells": {"Zn 3d": {"electrons_per_atom": 10.0, "centre_eV": -7.61, "lower_mark_eV": -8.0, "upper_mark_eV": -7.1}, "Si 3p": {"electrons_per_atom": 4.1, "centre_eV": -2.8, "lower_mark_eV": -6.1, "upper_mark_eV": -0.9}}, "states_at_the_fermi_level_per_eV_per_atom": 0.19, "mean_states_per_eV_per_atom_in_ranges_from_the_fermi_level": {"−1.5 to 0 eV": 0.33, "−0.3 to 0 eV": 0.19, "0 to 0.3 eV": 0.21, "0 to 1.5 eV": 0.2}, "shares_at_the_fermi_level_percent": {"Sr 4d": 40, "Si 3p": 22, "Zn 3d": 2, "the rest": 37}, "states_at_the_fermi_level_per_eV_per_atom_of_its_element": {"Sr 4d": 0.42, "Zn 3d": 0.006, "Si 3p": 0.15}}, "ground_state": {"method": "r²SCAN", "program": "our DFT code", "energy_above_hull_meV_per_atom": 18, "magnetic_order": "none"}, "notes_on_the_results": {"notes": ["Within 1.5 eV of the Fermi level the density of states, per eV and atom and averaged over about 0.1 eV, is highest (0.48) at the lower end of that range. Within 1.5 eV of the Fermi level it is lowest (0.14) at +0.85 eV."]}, "run_times": {"this_property": ["Our DFT code, r²SCAN single point with density of states, 2 runs (11 atoms, 324 k-points, 1,600-point k-mesh for the density of states): 27 to 29 s each on 16 vCPUs (AMD EPYC).", "Of these, the runs added for the analysis of the shells (methods run: r²SCAN) used 7.2 vCPU-minutes.", "Of these, the runs added for the analysis of the Fermi level (methods run: r²SCAN) used 7.7 vCPU-minutes.", "A calculation may also rest on runs that weren't added for it."]}}